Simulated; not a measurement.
{"formula": "Zr2CS", "space_group": "P6_3/mmc", "property": "pair of antisites", "of": {"defect": "C and S on each other's sites", "charge": 0}, "method": {"name": "r²SCAN supercell, relaxed in a fixed cell", "program": "dft", "known_error": "It wasn't checked against measurement; in our tests larger cells changed it by up to 0.52 eV, and may change it by more where the two atoms aren't neighbours or leave their sites."}, "notes": ["Two nearby atoms of unlike elements, from among C and S, were exchanged in a supercell of 72 atoms that repeats every 10.3 Å, and all atoms were relaxed in the fixed cell."], "caution": "Some of these results are doubtful; see the notes after them.", "values": {"energy_to_exchange_two_nearby_atoms_eV": 3.54}, "structure": {"cell": {"a": 3.427, "c": 12.2}, "sites": [["Zr", "4f", "1/3", "2/3", 0.6003], ["C", "2a", 0, 0, 0], ["S", "2c", "1/3", "2/3", 0.25]], "relaxed_in": "r²SCAN", "starting_structure": "a measured one from the Crystallography Open Database"}, "ground_state": {"method": "r²SCAN", "program": "dft", "energy_above_hull_meV_per_atom": 0, "magnetic_order": "none"}, "notes_on_the_results": {"notes": ["The pair is C–S (3.64 Å), whose exchange takes 3.54 eV.", "The mean distance to the atoms that were nearest to each site goes from 2.33 to 2.47 Å with S on C's site (6 Zr) and from 2.69 to 2.54 Å with C on S's site (6 Zr).", "A learned potential (PET-OMat) gave DFT its first guess, and found no other low minimum by pushing the atoms around this pair, leaving aside any in which it goes back. The relaxation kept any symmetry that the pair has, which may be all that stops its atoms from going back."]}, "run_times": {"this_property": ["The learned potential PET-OMat, relaxations of a supercell with an antisite pair (72 atoms, 1 defect position): 18 s on 16 vCPUs (AMD EPYC).", "r²SCAN relaxation in a fixed cell, 2 runs (72 atoms, 3×3×3 k-mesh): 70 s (5 steps) and 96 s (4 steps) on 16 vCPUs (AMD EPYC).", "r²SCAN single point, 3 runs (72 atoms): from 83 s (3×3×3 k-mesh, spin-polarised) to 3.4 min (180 k-points) on 16 vCPUs (AMD EPYC), summing to 6.5 min.", "r²SCAN single point, 2 runs (8 atoms): 6 s (243 k-points) and 13 s (1,620 k-points) on 4 vCPUs (AMD EPYC).", "Together these used 2.6 vCPU-hours.", "Its runs, timed or not, include those on the perfect crystal."]}}